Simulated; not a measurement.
{"series": "Core levels after a step on β-Si₃N₄(0001) with 6.0 NH₂ and 6.0 NH per nm²: first MF₆ binds at N–H and loses F as HF; and in this step NH₃ replaces the grafted group's F with NH₂, releasing HF", "what_changes": "the central atom M", "about": "These values are gathered from the members' own records, and the series may have further members that aren't given here. A pair of members is compared in the methods that have both. The methods disagree on it if two put it in opposite orders, each by more than any stated margin, and it's otherwise too close to tell if one is within that margin. Signs are counted likewise. A percentage is null where the mean size is within the margin. Agreement between methods doesn't show that they're right.", "quantities": [{"quantity": "F 1s binding energy from the clean face's vacuum level, in eV", "methods_and_checks": ["Plane-wave PAW DFT in VASP 6.6.1, as the difference of total energies with and without a core hole, corrected on a surface for the hole's periodic images. Each functional takes the same structure, which r²SCAN+rVV10 in our DFT code relaxed, mostly from a learned potential's proposal. Each element's binding energies are tied to one measured line, so the functionals' agreement on their size shows little, and it's their changes between members that test them. The runs have a frozen core, and on our test molecules r²SCAN's 2p shifts of Al, Si, P and S were on average 6 to 7% larger than all-electron PySCF's, by up to 0.6 eV, and some metals' were off by as large a share or more. A small shift whose initial- and final-state parts nearly cancel can be off by a larger one. A member with unlike atoms of an element gives the sort that its note names. Unless the quantity names an element, that atom can be of another element from one member to the next, as the one that binds comes first. Outside metals each face has its own zero, its vacuum level, so a change of binding energy between faces includes that of their potentials, and spectra wouldn't show it as it stands. Members can differ in their site and coverage, and their own records have the known errors."], "members": [{"member": "Mo", "note": "1s of F in F4H2MoN, bonded to Mo; the mean of 1 at 686.94 and 3 at 687.73 in r²SCAN; its own record has a doubt; its sort is unchecked against measurements. At least one line's energy was slow to settle, probably as electrons drifted into a level that the hole pulls down, so every functional's value may include some or all of that transfer.", "r²SCAN": 687.53, "HSE06": 687.47, "PBEsol": 687.58}, {"member": "W", "note": "1s of F in F4H2NW, bonded to W; the mean of 1 at 687.36 and 3 at 688.20 in r²SCAN; its sort is unchecked against measurements", "r²SCAN": 687.99, "HSE06": 687.94, "PBEsol": 688.03}], "agreement": {"margin": 0.1, "all methods": {"on_each_member's_sign": {"agree": 2, "disagree": 0}, "on_each_pair's_order": {"agree": 1, "disagree": 0}}, "HSE06 against r²SCAN": {"on_each_member's_sign": {"agree": 2, "disagree": 0}, "on_each_pair's_order": {"agree": 1, "disagree": 0}, "mean_difference": -0.055, "mean_absolute_difference_as_percent_of_the_mean_size": 0.0, "mean_absolute_difference_in_changes_between_members_as_percent_of_their_mean_size": 2.2}, "PBEsol against r²SCAN": {"on_each_member's_sign": {"agree": 2, "disagree": 0}, "on_each_pair's_order": {"agree": 1, "disagree": 0}, "mean_difference": 0.045, "mean_absolute_difference_as_percent_of_the_mean_size": 0.0, "mean_absolute_difference_in_changes_between_members_as_percent_of_their_mean_size": 2.2}}}, {"quantity": "N 1s binding energy from the clean face's vacuum level, in eV", "methods_and_checks": ["Plane-wave PAW DFT in VASP 6.6.1, as the difference of total energies with and without a core hole, corrected on a surface for the hole's periodic images. Each functional takes the same structure, which r²SCAN+rVV10 in our DFT code relaxed, mostly from a learned potential's proposal. Each element's binding energies are tied to one measured line, so the functionals' agreement on their size shows little, and it's their changes between members that test them. The runs have a frozen core, and on our test molecules r²SCAN's 2p shifts of Al, Si, P and S were on average 6 to 7% larger than all-electron PySCF's, by up to 0.6 eV, and some metals' were off by as large a share or more. A small shift whose initial- and final-state parts nearly cancel can be off by a larger one. A member with unlike atoms of an element gives the sort that its note names. Unless the quantity names an element, that atom can be of another element from one member to the next, as the one that binds comes first. Outside metals each face has its own zero, its vacuum level, so a change of binding energy between faces includes that of their potentials, and spectra wouldn't show it as it stands. Members can differ in their site and coverage, and their own records have the known errors."], "members": [{"member": "Mo", "note": "1s of N in F4H2MoN, bonded to 2 H and Mo; its own record has a doubt; its sort is unchecked against measurements. Its energy was slow to settle, probably as electrons drifted into a level that the hole pulls down, so every functional's value may include some or all of that transfer.", "r²SCAN": 401.91, "HSE06": 402.0, "PBEsol": 401.94}, {"member": "W", "note": "1s of N in F4H2NW, bonded to 2 H and W; its sort is unchecked against measurements", "r²SCAN": 402.07, "HSE06": 402.14, "PBEsol": 402.1}], "agreement": {"margin": 0.1, "all methods": {"on_each_member's_sign": {"agree": 2, "disagree": 0}, "on_each_pair's_order": {"agree": 1, "disagree": 0}}, "HSE06 against r²SCAN": {"on_each_member's_sign": {"agree": 2, "disagree": 0}, "on_each_pair's_order": {"agree": 1, "disagree": 0}, "mean_difference": 0.08, "mean_absolute_difference_as_percent_of_the_mean_size": 0.0, "mean_absolute_difference_in_changes_between_members_as_percent_of_their_mean_size": 12.5}, "PBEsol against r²SCAN": {"on_each_member's_sign": {"agree": 2, "disagree": 0}, "on_each_pair's_order": {"agree": 1, "disagree": 0}, "mean_difference": 0.03, "mean_absolute_difference_as_percent_of_the_mean_size": 0.0, "mean_absolute_difference_in_changes_between_members_as_percent_of_their_mean_size": 0.0}}}, {"quantity": "shift from the substrate's own line, of a surface atom that the species has changed, in eV", "methods_and_checks": ["Plane-wave PAW DFT in VASP 6.6.1, as the difference of total energies with and without a core hole, corrected on a surface for the hole's periodic images. Each functional takes the same structure, which r²SCAN+rVV10 in our DFT code relaxed, mostly from a learned potential's proposal. Each element's binding energies are tied to one measured line, so the functionals' agreement on their size shows little, and it's their changes between members that test them. The runs have a frozen core, and on our test molecules r²SCAN's 2p shifts of Al, Si, P and S were on average 6 to 7% larger than all-electron PySCF's, by up to 0.6 eV, and some metals' were off by as large a share or more. A small shift whose initial- and final-state parts nearly cancel can be off by a larger one. A member with unlike atoms of an element gives the sort that its note names. Unless the quantity names an element, that atom can be of another element from one member to the next, as the one that binds comes first. Outside metals each face has its own zero, its vacuum level, so a change of binding energy between faces includes that of their potentials, and spectra wouldn't show it as it stands. Members can differ in their site and coverage, and their own records have the known errors."], "members": [{"member": "Mo", "note": "1s of surface N bonded to Si, and to Mo of the species; its own record has a doubt; its sort is unchecked against measurements. Its energy was slow to settle, probably as electrons drifted into a level that the hole pulls down, so every functional's value may include some or all of that transfer.", "HSE06": 0.57, "PBEsol": 0.36}, {"member": "W", "note": "1s of surface N bonded to Si, and to W of the species; its sort is unchecked against measurements", "r²SCAN": 0.14, "HSE06": 0.27, "PBEsol": 0.16}]}]}